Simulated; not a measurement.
{"film": "amorphous Ga–Zn oxide (Ga:Zn = 1:5)", "defect": "one H in an oxygen vacancy", "method": "Plane-wave PAW DFT in VASP 6.6.1, with the potentials In_d, Ga_d_GW, Zn, O and H, at 450 eV, in a periodic amorphous cell of about 72 metal atoms, made self-consistent at the one k-point (¼, ¼, ¼). Each run begins with a rough one in PBEsol, which in a charged cell gives a BRMIX warning, as it starts from neutral atoms. Every run is a single point at a structure that r²SCAN relaxed in our DFT code, in a cell that a learned potential had quenched. A defect's structure is a minimum from a search about one site. It needn't be the lowest there, nor its charge the stable one. The cell has one defect for about 100 O, and a uniform background cancels any charge. Its O are matched to the perfect film's by the least movement, which also names any vacant site, and a distance from the defect is from the nearest of that site and its H. r²SCAN and LAK are meta-GGAs, and HSE06 is a screened hybrid. A shift is a core electron's binding energy, as XPS sees it, less its element's mean in the perfect cell. An initial-state shift has no hole, and is that of the depth of r²SCAN's 1s level, for the metals too. A shift with the hole comes from the cost in total energy of taking an electron from one atom's O 1s, In 3d, Ga 2p or Zn 2p shell and out of the cell, while the valence electrons relax, without spin, and the atoms and the other core electrons are held. That cost less the 1s level's depth is set against its mean over eight O, or two atoms of that metal, drawn at random from the perfect cell, and the difference is added to the initial-state shift. A defect's cell is aligned with the perfect one on the levels of the half of the atoms that lie furthest from the defect. The atoms described are any hydroxyl's O, the nearest metal to any H on metal and, where electrons are trapped, the nearby metal or pair of metals whose spheres gain most s electrons in r²SCAN. Beside an H, those must also match the metals that hold the electrons in our DFT code. If that leaves no O or no metal, the most changed one is added, which is that within 4 Å whose 1s level the defect moves most, up or down. In, Ga and Zn count as bonded to O within 2.65, 2.35 and 2.5 Å, and to H within 2.45, 2.2 and 2.25, and H to O within 1.3.", "film's_making": "The film is modelled by 7 cubic, periodic and stoichiometric cells of 150 atoms, with no surface and no hydrogen of their own. A learned potential cooled each from a melt, at 30 K/ps from 1,900 to 700 K, at no pressure. Most compositions were cooled more slowly, but those like this one then tend to crystallise. 1 more of this film's cells was dropped for beginning to crystallise. r²SCAN relaxed the cells to zero pressure, though a cube keeps a shear stress of about 1 GPa, and aged them: it put a vacancy (neutral, and +2) or a proton at each O, or a hydride beside each metal atom, relaxed, undid that and relaxed again, and kept any form that was over 0.04 eV lower with no O–O or metal–metal bond. A wider search can still find lower ones. A sputtered or ALD film isn't made so, and its structure may differ.", "known_errors": "An initial-state shift can have the wrong sign beside a defect: in our first 450 or so defects, r²SCAN's hole added 0.4 to 1.0 eV at a hydroxyl, and took 0.3 to 1.0 eV from a metal with trapped electrons, 0.2 ± 0.1 from a hydride's metal and 0.1 ± 0.2 from an O beside a vacancy. Beside a charged defect that was alone, with no free carriers, the shifts would be roughly 0.2 eV higher for each positive charge and lower for each negative one, which can be 100% of them, and that isn't added. The few drawn atoms leave the zero of the shifts with a hole unsure by about 0.04 eV, or 8% of a shift of 0.5 eV. In five defects' cells, a cutoff of 600 eV or four k-points moved r²SCAN's shifts by at most 0.01 eV, or 2% of their mean size. Between gases, such shifts were within about 5% of those of PySCF with all electrons, though each metal had only two or three gases. No larger cell was tried, and no second code has repeated a film.", "lab_check": "Against hydroxyls' measured O 1s shifts in eight crystalline hydroxides and oxyhydroxides, r²SCAN's were 14% (0.16 eV) off on average, mostly too small, which passes our bar of 25%. LAK's and HSE06's were 12% off. In amorphous InGaZnO₄, ZnGa₂O₄ and ZnAl₂O₄, seven separations of O 1s from a metal's line, less the same in that metal's own oxide, were 92% (0.23 eV) off in r²SCAN, which misses that bar, though the sources themselves scatter by 0.1 to 0.3 eV. The shifts of metal–metal bonds in GaSe and InSe had the right sign and were 33% too small, but are too few for a test. No shift at a vacancy or a hydride was checked.", "series": "XPS shifts: single H atoms in oxygen vacancies in amorphous Ga–Zn oxide (Ga:Zn = 1:5)", "cell": {"name": "cell 1, site 86, from a later search", "atoms_with_no_defect": "Ga12 Zn60 O78", "side_Å": 12.43, "film's_density_g/cm³": 5.27}, "charge": "−1", "hydrogen_is": "H on metal", "metals_about_the_vacant_site_in_the_perfect_film": "Ga2Zn", "atoms_within_4_Å_of_the_defect_or_described_below,_by_their_numbers_in_this_cell,_xyz_in_Å": "the vacant site: -0.05 -0.12 1.87; H 149: 0.00 0.00 0.00; Ga 8: -1.28 -0.07 1.14; Ga 0: 0.03 0.62 3.26; Zn 54: 1.47 -0.26 1.06; Zn 70: -0.15 -2.13 -0.65; O 97: -1.97 -1.33 -0.32; O 127: 2.14 1.43 0.33; O 143: 1.64 -2.05 0.20; O 75: -2.59 -1.06 2.15; O 136: 0.38 -1.39 -2.31; O 82: 2.52 -0.68 2.76; O 118: -2.18 1.52 0.83; O 119: 1.53 1.87 3.46; O 88: 0.35 -0.28 4.85; O 95: -1.25 1.92 3.90; Zn 35: 1.56 2.45 -1.27; Zn 55: -1.83 2.45 -0.88; Zn 43: 1.56 -1.70 4.32; O 79: 0.80 -3.11 3.23; Zn 47: -3.09 -0.29 -1.53; O 139: -0.15 3.37 -1.03; O 121: 0.92 1.60 -3.04; Ga 4: 1.10 -0.16 -3.39; O 144: -2.31 1.32 -2.43; Zn 22: -2.59 2.36 2.58; Zn 62: 2.12 2.79 1.79; Zn 58: 1.79 -3.34 1.68; Ga 2: -3.19 -1.16 3.82; Zn 41: -1.13 -1.64 -3.43; Zn 28: 3.20 0.85 3.94", "about_this_form": ["In r²SCAN this form's highest filled level lies over the conduction edge or within 0.3 eV of it, so in a larger cell the band may take its electrons.", "Its H is bonded as at charge +1, and metals nearby trap the two further electrons. Except in Ga-rich films with no In, such forms nearly always lie over their site's form at +1 in HSE06, even with the Fermi level at the conduction edge."], "atoms": [{"line": "O 1s of atom 97", "is": "the most changed O within 4 Å", "neighbours_(and_how_many_O_each_metal_has)": "Zn at 1.95 Å (4 O), Zn at 1.97 Å (4 O), Zn at 2.01 Å (4 O), Ga at 2.05 Å (3 O)", "from_the_defect_Å": 2.4, "in_the_perfect_film": "Ga at 1.87 Å (4 O), Zn at 2.01 Å (4 O), Zn at 2.05 Å (4 O), Zn at 2.06 Å (4 O)", "moved_from_there_Å": 0.04, "initial-state_shift_in_r²SCAN_eV": -0.16, "of_which_the_change_from_the_perfect_film_eV": -0.63, "shift_with_the_hole_eV": {"r²SCAN": -0.33, "LAK": -0.37, "HSE06": -0.38}}, {"line": "Ga 2p of atom 8", "is": "the nearest metal to an H on metal", "neighbours": "O at 1.86, 1.92 and 2.05 Å; H at 1.71 Å; nearest metal Ga at 2.58 Å", "from_the_defect_Å": 1.43, "in_the_perfect_film": "O at 1.80, 1.81, 1.83 and 1.87 Å; nearest metal Zn at 2.82 Å", "moved_from_there_Å": 0.41, "initial-state_shift_in_r²SCAN_eV": 0.15, "of_which_the_change_from_the_perfect_film_eV": 0.15, "shift_with_the_hole_eV": {"r²SCAN": -0.36, "LAK": -0.37, "HSE06": -0.37}}, {"line": "Ga 2p of atom 0", "is": "a metal with a share of the trapped electrons", "neighbours": "O at 1.85, 1.93 and 1.96 Å; nearest metal Ga at 2.58 Å", "from_the_defect_Å": 1.58, "in_the_perfect_film": "O at 1.80, 1.82, 1.86 and 1.87 Å; nearest metal Zn at 2.72 Å", "moved_from_there_Å": 0.29, "s_electrons_gained_in_r²SCAN": 0.13, "initial-state_shift_in_r²SCAN_eV": -0.18, "of_which_the_change_from_the_perfect_film_eV": -0.21, "shift_with_the_hole_eV": {"r²SCAN": -0.64, "LAK": -0.6, "HSE06": -0.69}}], "other_atoms_within_4_Å": {"columns": "the atom (and its neighbours), its distance from the defect in Å, its initial-state shift in r²SCAN, and the change in that from the perfect film, in eV", "rows": ["Zn 54 (3 O and 1 H, was 4 O) 1.72 0.34 0.49", "Zn 70 (4 O and 1 H, was 4 O) 2.23 -0.34 -0.34", "O 127 (Zn4) 2.59 -0.02 -0.12", "O 143 (Zn4) 2.64 -0.19 -0.25", "O 75 (Ga2Zn) 2.72 -0.11 -0.29", "O 136 (GaZn2) 2.72 -0.39 -0.18", "O 82 (Zn4) 2.78 -0.28 -0.04", "O 118 (GaZn3) 2.79 -0.17 -0.22", "O 119 (GaZn3) 3.00 -0.03 -0.28", "O 88 (Ga2Zn) 3.01 -0.31 -0.33", "O 95 (GaZn3) 3.12 -0.08 -0.32", "Zn 35 (4 O) 3.17 -0.17 -0.02", "Zn 55 (4 O) 3.18 -0.28 -0.04", "Zn 43 (4 O) 3.33 -0.41 -0.02", "O 79 (GaZn2) 3.39 -0.50 -0.01", "Zn 47 (4 O) 3.46 0.01 -0.18", "O 139 (GaZn2) 3.53 -0.21 -0.03", "O 121 (GaZn3) 3.56 0.62 0.05", "Ga 4 (4 O) 3.57 0.48 -0.06", "O 144 (Zn4) 3.61 -0.09 -0.05", "Zn 22 (4 O) 3.62 -0.03 -0.09", "Zn 62 (4 O) 3.63 0.04 -0.12", "Zn 58 (4 O) 3.71 -0.33 -0.08", "Ga 2 (4 O) 3.84 0.18 -0.06", "Zn 41 (4 O) 3.96 0.00 -0.03", "Zn 28 (4 O) 3.97 -0.34 -0.05"]}, "initial-state_shifts_in_r²SCAN_of_the_cell's_77_O": {"mean_change_from_the_perfect_film_of_the_14_within_4_Å_eV": -0.19, "greatest_eV": {"here": 1.04, "at_the_same_sites_in_the_perfect_film": 1.14}, "number_over_+0.8_eV": {"here": 1, "at_the_same_sites_in_the_perfect_film": 1}}, "rough_addition_to_the_shifts_beside_the_defect_if_it_were_alone,_with_no_background_or_free_carriers,_as_a_point_charge_in_the_film's_calculated_static_permittivity_eV": -0.24, "mean_seconds_for_one_hole_on_16_vCPUs,_with_the_last_two_starting_from_r²SCAN's_orbitals": {"the start in PBEsol": 215, "r²SCAN": 257, "LAK": 310, "HSE06": 2166}, "run_times": ["r²SCAN ground state, with core levels and field gradients, in VASP, 2 runs (150 atoms): 291 to 400 s each on 16 vCPUs (AMD EPYC, Intel Xeon).", "single points with a core hole in r²SCAN, then LAK, then HSE06, in VASP, 3 runs (150 atoms): 2,398 to 3,751 s each on 16 vCPUs (AMD EPYC, Intel Xeon).", "LAK ground state, with core levels and field gradients, in VASP (150 atoms): 549 s on 16 vCPUs (AMD EPYC).", "HSE06 ground state, with core levels and field gradients, in VASP (150 atoms): 3,537 s on 16 vCPUs (AMD EPYC)."]}